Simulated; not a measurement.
{"formula": "In5SnSb3Te", "space_group": "P1", "property": "Seebeck coefficient against doping and temperature", "of": {"carriers": "electrons"}, "method": {"name": "Boltzmann equation at a constant relaxation time, on HSE06's bands with spin–orbit coupling, as our own script fitted them to its levels and r²SCAN's", "program": "The DFT code and BoltzTraP2 26.3.1", "known_error": "In our tests on five undoped semimetals at 300 K, it had the wrong sign in two, and missed the measured coefficients by 8 to 79 μV/K, while it gave another, Fe₂VAl, a false gap of about 1 eV. In later tests with the DFT code on ScAs and WSi₂, whose bands overlap by over 1 eV, it had the right signs, and missed their small coefficients by up to 7 μV/K. In our tests on 16 doped crystals with gaps under 1 eV in r²SCAN, it missed 66 measured coefficients by 20 μV/K in the median, and nine in ten by under 70."}, "notes": ["BoltzTraP2 interpolated the bands from 487 k-points that symmetry leaves distinct, and misses further points near the edges by about 5 meV.", "The undoped values hang on the gap, and the coefficient above all on the assumption that electrons and holes have the same relaxation time. At 300 K they hold only for a perfect crystal, since a real one's defects can outnumber so few carriers.", "Each mass is that of one parabolic band with as many electrons and the same conductivity or Seebeck coefficient. Those are of the electrons alone, and count the undoped crystal's own among them.", "The values without an axis are for grains of all orientations side by side. In so low a symmetry the axes are the conductivity's principal ones, which are found anew at each doping and temperature.", "While one sign of carrier conducts, the coefficient depends on how the relaxation time changes with energy, and not on its length. The second set of values has scattering in proportion to the density of states, which in doped crystals missed measurements by more, nearly always falling short, and sometimes had the wrong sign.", "Doping only moves the Fermi level in the static crystal's bands, which is crude at 10²¹ per cm³. Phonon drag and polarons are left out, and whether the crystal can be so doped or so heated isn't calculated.", "The remaining notes are on the crystal's structure and ground state.", "Without spin–orbit coupling, a narrow gap in r²SCAN+rVV10 of a compound of Sb, Te, Hg or Tl can be too wide as well as too narrow."], "caution": "Some of these results are doubtful; see the notes after them.", "structure": {"cell": {"a": 6.549, "b": 8.034, "c": 8.017, "alpha": 80.25, "beta": 65.87, "gamma": 65.92}, "sites": [["In", "1a", 0, 0, 0], ["In", "1a", 0.1793, 0.4049, 0.201], ["In", "1a", 0.3926, 0.8074, 0.385], ["In", "1a", 0.602, 0.1951, 0.5753], ["In", "1a", 0.7985, 0.6151, 0.7836], ["Sn", "1a", 0.0499, 0.1037, 0.2897], ["Sb", "1a", 0.2497, 0.5044, 0.49], ["Sb", "1a", 0.4368, 0.9036, 0.6896], ["Sb", "1a", 0.8452, 0.704, 0.0877], ["Te", "1a", 0.642, 0.3071, 0.8876]], "relaxed_in": "r²SCAN+rVV10", "starting_structure": "a calculated one from the Materials Project"}, "values": {"net_doping_per_cm3": [1e+18, 1e+19, 1e+20, 1e+21], "seebeck_coefficient_microvolt_per_K": {"300 K": [-68, -29, null, null], "600 K": [-108, -60, null, null], "900 K": [-97, -102, null, null]}, "seebeck_coefficient_with_scattering_by_density_of_states_microvolt_per_K": {"300 K": [-20, 7, null, null], "600 K": [-47, 14, null, null], "900 K": [-43, 11, null, null]}, "seebeck_coefficient_by_axis_microvolt_per_K": {"best conducting": {"300 K": [-69, -28, null, null], "600 K": [-108, -60, null, null], "900 K": [-94, -102, null, null]}, "second": {"300 K": [-67, -29, null, null], "600 K": [-108, -61, null, null], "900 K": [-98, -100, null, null]}, "third": {"300 K": [-69, -29, null, null], "600 K": [-108, -61, null, null], "900 K": [-99, -103, null, null]}}, "conductivity_over_relaxation_time_1e18_per_ohm_m_s": {"300 K": [0.89, 3.8, null, null], "600 K": [0.91, 3.7, null, null], "900 K": [1.4, 3.5, null, null]}, "conductivity_over_relaxation_time_by_axis_1e18_per_ohm_m_s": {"best conducting": {"300 K": [0.9, 3.9, null, null], "600 K": [0.93, 3.8, null, null], "900 K": [1.4, 3.6, null, null]}, "second": {"300 K": [0.89, 3.8, null, null], "600 K": [0.9, 3.7, null, null], "900 K": [1.4, 3.5, null, null]}, "third": {"300 K": [0.87, 3.7, null, null], "600 K": [0.89, 3.6, null, null], "900 K": [1.4, 3.4, null, null]}}, "undoped_seebeck_coefficient_microvolt_per_K": {"300 K": -176, "600 K": -104, "900 K": -84}, "undoped_seebeck_coefficient_with_scattering_by_density_of_states_microvolt_per_K": {"300 K": -176, "600 K": -87, "900 K": -55}, "undoped_seebeck_coefficient_by_axis_microvolt_per_K": {"best conducting": {"300 K": -166, "600 K": -99, "900 K": -80}, "second": {"300 K": -180, "600 K": -104, "900 K": -85}, "third": {"300 K": -181, "600 K": -108, "900 K": -88}}, "undoped_conductivity_over_relaxation_time_1e18_per_ohm_m_s": {"300 K": 0.086, "600 K": 0.56, "900 K": 1.2}, "undoped_conductivity_over_relaxation_time_by_axis_1e18_per_ohm_m_s": {"best conducting": {"300 K": 0.088, "600 K": 0.58, "900 K": 1.3}, "second": {"300 K": 0.085, "600 K": 0.55, "900 K": 1.2}, "third": {"300 K": 0.084, "600 K": 0.55, "900 K": 1.2}}, "undoped_carriers_of_each_sign_per_cm3": {"300 K": 6.9e+16, "600 K": 6.2e+17, "900 K": 2e+18}, "fermi_level_above_the_conduction_band_bottom_eV": {"300 K": [0.14, 0.41, null, null], "600 K": [0.13, 0.4, null, null], "900 K": [0.17, 0.36, null, null]}, "conductivity_mass_in_electron_masses": {"300 K": [0.032, 0.074, null, null], "600 K": [0.038, 0.076, null, null], "900 K": [0.052, 0.082, null, null]}, "seebeck_mass_in_electron_masses": {"300 K": [0.023, 0.045, null, null], "600 K": [0.026, 0.048, null, null], "900 K": [0.034, 0.058, null, null]}, "highest_power_factor_over_relaxation_time_1e10_W_per_m_K2_s": {"300 K": 0.51, "600 K": 1.9, "900 K": 7.0}, "doping_at_that_power_factor_per_cm3": {"300 K": 3e+17, "600 K": 2e+19, "900 K": 2e+19}, "seebeck_coefficient_at_that_power_factor_microvolt_per_K": {"300 K": -131, "600 K": -59, "900 K": -106}, "with_a_coefficient_of_at_least_100_microvolt_per_K": {"highest_power_factor_over_relaxation_time_1e10_W_per_m_K2_s": {"600 K": 1.1}, "doping_at_that_power_factor_per_cm3": {"600 K": 1e+18}, "seebeck_coefficient_at_that_power_factor_microvolt_per_K": {"600 K": -100}}, "gap_of_these_bands_eV": 0.12}, "ground_state": {"method": "r²SCAN+rVV10", "program": "dft", "energy_above_hull_meV_per_atom": 10, "magnetic_order": "none"}, "notes_on_the_results": {"notes": ["The bands are r²SCAN's, corrected by a fit to HSE06's own levels at 61 k-points. Near the edges the fit misses a point that is left out of it by about 14 meV, on average.", "The bands have a gap of 0.12 eV, against a gap of 0.02 eV in r²SCAN with spin–orbit coupling. A narrow gap or an overlap can change much with the method, and these results with it. HSE06 was made self-consistent on a thin k-mesh, which can widen a narrow gap by about 0.05 eV.", "Within 0.3 eV of their bottom, the conduction bands have minima at Γ (one valley).", "The undoped crystal's own electrons and holes change the coefficient by 10 μV/K or more up to 10¹⁸ per cm³ at 600 K and up to 10¹⁸ at 900 K, and the second set's often at heavier doping and lower temperature too. Those values hang on the gap, and on giving electrons and holes the same relaxation time.", "A null Seebeck coefficient at one doping is where the Fermi level would lie over 0.5 eV beyond the gap, which wasn't calculated.", "The highest power factor is sought among the dopings of 10¹⁷ to 10²¹ per cm³ that give the coefficient the carriers' own sign, and leave the Fermi level within 0.5 eV of the gap. At 600 and 900 K it is still rising at one of those limits. At 600 K its coefficient is under 100 μV/K in size, so the carriers' own conduction of heat would leave a poor thermoelectric."]}, "run_times": {"this_property": ["r²SCAN single point, 2 runs (10 atoms): 16 s (36 k-points) and 2.7 min (288 k-points) on 4 vCPUs (Intel Xeon).", "r²SCAN single point with band energies, 3 runs (10 atoms, 150 k-points): from 38 s (bands at 7 k-points) to 1.9 min (bands at 324 k-points) on 4 vCPUs, summing to 3.5 min.", "r²SCAN+SOC single point with band energies, 9 runs (10 atoms, 175 k-points): from 56 s (bands at 4 k-points) to 3.1 min (bands at 109 k-points) on 16 vCPUs, summing to 20 min.", "Gaussian-process model of a hybrid's correction to the bands, 5 runs: 2 to 3 s each on 4 vCPUs, summing to 11 s.", "HSE06+SOC single point with band energies, 4 runs (10 atoms, 12 k-points, light settings): from 5.9 min (bands at 12 k-points) to 8.1 min (bands at 18 k-points) on 16 vCPUs, summing to 26 min.", "BoltzTraP2, band interpolation and Boltzmann transport (10 atoms, 8 bands, 487 irreducible k-points): 6 s on 4 vCPUs (AMD EPYC).", "BoltzTraP2, band interpolation and search for valleys (10 atoms, 8 bands, 487 irreducible k-points): 4 s on 4 vCPUs (AMD EPYC).", "Together these used 13 vCPU-hours."]}}